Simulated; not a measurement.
{"formula": "BiSe", "space_group": "P-3m1", "property": "relaxed structure and formation energy", "method": {"name": "r²SCAN+rVV10", "program": "dft", "known_error": "On layered crystals in our tests, it missed measured formation enthalpies by 0.08 eV per atom and volumes by 1.9% on average. Its competing phases and elements may have used any of our builds. Put on one zero, their energies agreed within 0.13 meV per atom in nine of ten, but about one magnetic run in fifty ended in another state."}, "notes": ["A learned potential took the relaxation's first steps, and DFT finished it. No distortion of lower symmetry was looked for, except any that an order of spins or orbitals brings, so the crystal may be unstable against one.", "The values with spin–orbit coupling rest on a further run, with no atom moved. All the others leave it out. In our tests on four compounds of Pb, formation energies lay 0.12 eV per atom below measured enthalpies on average without the coupling, and 0.03 below with it.", "The hull is built from a list of measured and predicted phases of these elements, in the same method. Most of those were relaxed by a learned potential and then loosely by DFT, which in a few left the potential's cell as it was.", "Without spin–orbit coupling, which lowers free atoms of Tl, Pb, Bi and Po, the cohesive energy is too high.", "A label such as Bi1 counts that element's sites, in the structure's order.", "The formation energy is relative to rhombohedral Bi and trigonal Se."], "caution": "Some of these results are doubtful; see the notes after them.", "values": {"formation_energy_eV_per_atom": -0.36, "energy_above_hull_meV_per_atom": 5, "cohesive_energy_eV_per_atom": 2.98, "band_gap_eV": 0.0, "states_at_fermi_level_per_eV_per_atom": 0.06, "unenhanced_sommerfeld_coefficient_mJ_per_K2_per_mol_of_atoms": 0.13, "density_g_per_cm3": 7.96, "volume_Å3_per_atom": 30.05, "magnetic_order": "none", "formation_energy_with_spin_orbit_eV_per_atom": -0.289, "band_gap_with_spin_orbit_eV": 0.0, "states_at_fermi_level_with_spin_orbit_per_eV_per_atom": 0.05, "dimensions_of_bonding": 2, "is_polar": false, "nearest_neighbours_Å": {"Bi–Se": 2.86, "Bi–Bi": 3.0}, "neighbours": {"Bi1": "6 Se (3 at 2.86 and 3 at 3.09 Å) [BiSe₆ octahedron, angles 86 to 95°]", "Bi2": "6 Se (3 at 2.88 and 3 at 3.07 Å) [BiSe₆ octahedron, angles 87 to 94°]", "Bi3": "3 Bi at 3.00 Å [trigonal pyramid]", "Se1": "3 Bi at 2.88 Å", "Se2": "3 Bi at 2.86 Å", "Se3": "6 Bi (3 at 3.07 and 3 at 3.09 Å)"}, "lowest_mixture_of_other_formulas": [{"formula": "Bi2Se3", "space_group": "R-3m", "share_of_atoms": 0.833, "formation_energy_eV_per_atom": -0.439, "structure_is_from": "the Materials Project"}, {"formula": "Bi", "share_of_atoms": 0.167}], "energy_above_that_mixture_meV_per_atom": 5}, "measured": ["Measured: density 7.98 g/cm³.", "Measured: density 8.4 g/cm³ (hexagonal).", "Measured: formation enthalpy -46.1 kJ/mol (298.15 K).", "Measured: formation enthalpy -48.1 kJ/mol (298.15 K, direct synthesis calorimetry).", "Measured on BiSe (Fm-3m): volume 26.87 Å³/atom (diffraction)."], "structure": {"cell": {"a": 4.211, "c": 23.486}, "sites": [["Bi", "2c", 0, 0, 0.1227], ["Bi", "2d", "1/3", "2/3", 0.2838], ["Bi", "2d", "1/3", "2/3", 0.5375], ["Se", "2c", 0, 0, 0.3495], ["Se", "2d", "1/3", "2/3", 0.0585], ["Se", "2d", "1/3", "2/3", 0.7958]], "relaxed_in": "r²SCAN+rVV10", "before_relaxation": {"source": "a calculated one from the Materials Project", "space_group": "P-3m1", "cell": {"a": 4.228, "c": 24.147}, "sites": [["Bi", "2c", 0, 0, 0.1276], ["Bi", "2d", "1/3", "2/3", 0.2851], ["Bi", "2d", "1/3", "2/3", 0.5364], ["Se", "2c", 0, 0, 0.3488], ["Se", "2d", "1/3", "2/3", 0.0653], ["Se", "2d", "1/3", "2/3", 0.7927]]}}, "notes_on_the_results": {"notes": ["The states at the Fermi level are averaged over about 0.1 eV. Its bands overlap so little that this average may be what gives it most of them, so they and the Sommerfeld coefficient are only rough.", "Through their 6 Se, Bi1 and Bi2 each share edges with 9 Bi, and corners with 3 Bi (Bi–Se–Bi 179°).", "The strongest bonds, judged by their lengths, form layers, and the shortest contact between those is Bi–Se at 3.60 Å.", "Learned potentials relaxed some other structures of this formula and put them higher, and DFT didn't calculate them, so one may still be lower.", "No moments survive from a start with parallel spins.", "It has no gap, as the valence and conduction bands overlap, by at least 0.15 eV.", "With spin–orbit coupling it has no gap, as the valence and conduction bands overlap by at least 0.03 eV. Without it there is none, as they overlap by at least 0.15 eV. The two overlaps come from different k-points, so a change in them needn't all be the coupling's.", "Its bands, in r²SCAN+rVV10, touch or overlap only slightly, and that functional can close a real gap."]}, "run_times": {"relaxation_and_ground_state": ["r²SCAN+rVV10 single point, 2 runs (12 atoms): 8 s (144 k-points, light settings) and 16 s (36 k-points, spin-polarised) on 4 vCPUs (AMD EPYC).", "r²SCAN+rVV10 single point (12 atoms, 144 k-points, spin-polarised, light settings): 8 s on 16 vCPUs (AMD EPYC).", "r²SCAN+rVV10 relaxation, 2 runs (12 atoms): 12 s (144 k-points, 7 steps) and 17 s (288 k-points, 4 steps) on 16 vCPUs (AMD EPYC).", "r²SCAN+rVV10 single point with band energies, 3 runs (12 atoms, 200 k-points): from 11 s (bands at 23 k-points) to 21 s (bands at 232 k-points) on 16 vCPUs (AMD EPYC), summing to 45 s.", "r²SCAN+rVV10 single point with density of states (12 atoms, 98 k-points, 784-point k-mesh for the density of states): 12 s on 16 vCPUs (AMD EPYC).", "r²SCAN+rVV10+SOC single point with density of states (12 atoms, 98 k-points, 784-point k-mesh for the density of states): 3.2 min on 16 vCPUs (AMD EPYC).", "r²SCAN+rVV10+SOC single point with band energies, 2 runs (12 atoms, 98 k-points): 15 s (bands at 9 k-points) and 24 s (with a search for the band edges over many further k-points) on 16 vCPUs (AMD EPYC).", "Together these used 88 vCPU-minutes."]}}